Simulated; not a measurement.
{"formula": "LiScO2", "space_group": "I4_1/amd", "property": "effective masses", "method": {"name": "r²SCAN without spin–orbit coupling or phonons, as the bare bands' conductivity masses, averaged over each edge's carriers at 300 K", "program": "The DFT code and BoltzTraP2 26.3.1", "known_error": "In our tests against HSE06 with spin–orbit coupling, r²SCAN's mean masses were 8% off for the electrons of 12 semiconductors and 13% off for the holes of nine, which were mostly too light."}, "notes": ["A carrier's mass is the harmonic mean over directions.", "The distance to the next band is the least at one k-point, among the states within 0.1 eV of the edge.", "Coordinates of k are in the reciprocal axes of the conventional cell.", "The remaining notes are on the crystal's structure and ground state.", "The gap in r²SCAN is typically 20 to 30% too narrow, by our tests."], "caution": "The crystal's structure or ground state is in some doubt; see the notes after the results.", "values": {"electron_mass_mₑ": 0.75, "electron_masses_by_direction_mₑ": {"in the ab plane": 0.56, "along c": 2.3}, "electron_density_of_states_mass_mₑ": 0.88, "effective_density_of_conduction_states_at_300_K_per_cm3": 2.1e+19, "conduction_bottom_at": "Γ", "distance_to_the_next_conduction_band_eV": 0.78, "hole_mass_mₑ": 1.6, "hole_masses_by_direction_mₑ": {"in the ab plane": 1.3, "along c": 3.6}, "hole_density_of_states_mass_mₑ": 5.4, "effective_density_of_valence_states_at_300_K_per_cm3": 3.2e+20, "valence_top_at": "zone-boundary point k = (0.5, 0.5, 0)", "distance_to_the_next_valence_band_eV": 0.0}, "structure": {"origin_choice": 2, "cell": {"a": 4.18, "c": 9.277}, "sites": [["Li", "4a", 0, 0.75, 0.125], ["Sc", "4b", 0, 0.25, 0.375], ["O", "8e", 0, 0.25, 0.1461]], "relaxed_in": "r²SCAN", "starting_structure": "a calculated one from the Materials Project"}, "ground_state": {"method": "r²SCAN", "program": "dft", "energy_above_hull_meV_per_atom": 0, "magnetic_order": "none"}, "notes_on_the_results": {"notes": ["Two bands meet at the valence top.", "The remaining notes are on the crystal's structure and ground state.", "Learned potentials relaxed some other structures of this formula and put them higher, and DFT didn't calculate them, so one may still be lower."]}, "run_times": {"this_property": ["r²SCAN single point with band energies, 7 runs (8 atoms, 128 k-points): from 3 s (bands at 1 k-point) to 10 s (bands at 320 k-points) on 4 vCPUs (AMD EPYC), summing to 50 s.", "BoltzTraP2, band interpolation and Boltzmann transport (8 atoms, 5 bands, 634 irreducible k-points): 41 s on 4 vCPUs (Intel Xeon).", "Together these used 6.1 vCPU-minutes."]}}